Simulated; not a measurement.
{"formula": "Bi3Al5O12", "space_group": "Ia-3d", "property": "point defect", "of": {"defect": "Bi on Al's site", "site": ["Al", "16a", 0, 0, 0]}, "method": {"name": "r²SCAN supercell at one k-point, searched from several starting structures in PBEsol, relaxed in VASP, given its energies by single points in our DFT code, corrected for its size, and set against HSE06's band edges", "program": "VASP 6.6.1 for the supercells' structures, with our DFT code for their energies, our DFT code for the band edges and the permittivity, and pydefect 0.10.1 for the correction", "known_error": "This sort of defect wasn't checked systematically, but donors' levels deeper than 0.1 eV were 0.4 eV from measured ones on average, and anion vacancies' 0.6 eV; formation energies were 0.5 eV off for Schottky and Frenkel pairs, nearly all in halides, and a like calculation of neutral oxygen vacancies was 0.8 eV off. All those tests but the oxygen vacancies' had VASP's energies for the supercells, and not our DFT code's. The cells weren't relaxed again in our DFT code, which would usually change the energies only slightly. A capture's relaxation and emission peak are more sensitive to that."}, "notes": ["Only the nearest neighbours are listed, so longer bonds may be left out. In such a compound of Bi, HSE06's gap may be too wide as well as too narrow, and the levels' depths err with it. The edges' error also passes into the formation energies of charged states, and of those with a shallow or localised carrier.", "The remaining notes are on the crystal's structure and ground state.", "With spin–orbit coupling a gap in r²SCAN is usually too narrow, so it needn't be nearer the real one than the gap without."], "caution": "Some of these results are doubtful; see the notes after them.", "values": {"host_band_gap_eV": 4.36, "stable_charges": [2, 0], "further_charges_may_be_stable": true, "transition_levels": [{"charges": "+2/0", "above_valence_band_eV": 1.43, "below_conduction_band_eV": 2.93}], "formation_energy_with_fermi_level_at_valence_band_top_eV": {"+2": -1.1, "+1": 0.5, "0": 1.76}, "formation_energy_with_fermi_level_in_mid_gap_eV": 1.76, "growth_for_these_energies": {"favours_the_defect": "most", "chemical_potentials_from_elements_at_0_K_eV": {"Bi": -1.56, "Al": -6.72}, "in_equilibrium_with": ["the phases into which the crystal would decompose, in its place", "solid Bi₂O₃ from the Materials Project", "solid Bi₂Al₄O₉ from the Materials Project"]}, "capture_of_a_carrier": {"charge_before": 2, "captures": "electron", "zero_phonon_line_eV": 2.77, "relaxation_energy_eV": null, "mean_phonon_energy_meV": null, "huang_rhys_factor": null, "classical_barrier_to_nonradiative_capture_eV": null, "emission_peak_if_radiative_eV": null, "emission_width_at_300_K_eV": null}}, "structure": {"cell": {"a": 12.269}, "sites": [["Bi", "24c", 0.125, 0, 0.25], ["Al", "16a", 0, 0, 0], ["Al", "24d", 0.375, 0, 0.25], ["O", "96h", 0.0343, 0.0464, 0.6468]], "relaxed_in": "r²SCAN", "starting_structure": "a calculated one from the Alexandria database"}, "ground_state": {"method": "r²SCAN", "program": "our DFT code", "energy_above_hull_meV_per_atom": 59, "magnetic_order": "none"}, "notes_on_the_results": {"notes": ["Charges from +2 to 0 were calculated, in a supercell of 80 atoms whose images lie 10.6 Å apart. There, at one mean-value k-point, away from Γ, VASP relaxed ten defect structures with PBEsol, and then, with r²SCAN, the best at each charge that the defect held. A relaxation stops, often at its first step in the second functional, once it is predicted to gain under 4 meV more in the first or 8 meV in the second, and that gain is counted. One that runs out of steps may have up to 50 meV left. The size correction (after Kumagai and Oba) uses a static permittivity of 35. Of two sites it is on the one that is lowest at a charge of +2, by 1.28 eV in PBEsol. Its other charges were started only there, and on another site its levels may differ.", "Aligned by the mean electrostatic potential, HSE06's valence-band top lies 0.57 eV below r²SCAN's, and its conduction-band bottom 0.14 eV above r²SCAN's, whose gap is 3.65 eV with the supercell's settings. These values leave out spin–orbit coupling, which narrows the ground state's gap by 0.53 eV. Unless it is said below, a deep level stays put while those edges move, so its depth changes by that edge's shift.", "The formation energies and levels are from single points in our DFT code with r²SCAN, at the same k-point, on the structures that VASP relaxed: the perfect cell's and the defect's at charges of +2, +1 and 0. The elements' energies are our DFT code's too, as the chemical potentials are. The structures, the spins, the orbitals that decide which states count and the relaxation that follows a capture are VASP's. So are r²SCAN's own gap and band edges above, and the energy by which the perfect crystal traps a carrier, which therefore compares only roughly with the energies here.", "The level (+2/0) takes more than one electron at once (negative U), and there the charge +1 lies 0.17 eV higher.", "At a charge of +2, it has 6 O at 2.08 Å, where Al had 6 O at 1.93 Å. At a charge of 0, it has 6 O at 2.29 Å, where Al had 6 O at 1.93 Å.", "These energies put the crystal 59 meV per atom above its competing phases of other formulas, so it is taken as level with them, which narrows the chemical potentials' range or fixes them.", "At a charge of +2 the defect can capture an electron from the conduction-band bottom, which frees 2.77 eV. The energy that the atoms then give to phonons is too sensitive to the small forces that were left on the initial structure, so it isn't given, and nor is what follows from it. Any error in HSE06's gap passes into these energies. This capture is at the level (+2/+1), 1.60 eV above the valence-band top and 2.77 eV below the conduction-band bottom. That isn't among the levels above, since the state at a charge of +1 misses being stable by 0.17 eV where it comes nearest. In that state, with one unpaired electron and 93% of the atoms' spin on one Bi and six O, it has 6 O at 2.19 Å, where Al had 6 O at 1.93 Å. The electron is taken from its band's edge, though by this method it first traps itself in this crystal, by 0.66 eV, which would lower the zero-phonon line by as much.", "No run was made at a negative charge, since the search stops where PBEsol shows no level of the defect's own for more electrons, so such a state isn't ruled out.", "O₂ is taken as no richer than at 1000 K and 1 bar, and all else is at 0 K. With the Fermi level less than 0.55 eV above the valence-band top its energy is below zero, so it would form until it had pushed the Fermi level back. No growth is in equilibrium with so unstable a crystal. Its own atoms' chemical potentials are on average 0.06 eV higher than those that are used, and one element's may be many times that, which would shift the formation energies, but not the levels.", "The remaining notes are on the crystal's structure and ground state.", "The ground state's band edges weren't searched for again with spin–orbit coupling, so its gap with that may be too wide.", "Without spin–orbit coupling, a wide gap in r²SCAN of an oxide of Bi is typically within about 10% of the measured edge of absorption."]}, "run_times": {"this_property": ["Our DFT code, r²SCAN single point (80 atoms, 3×3×3 k-mesh): 10 s on 16 vCPUs (AMD EPYC).", "Our DFT code, HSE06 single point (80 atoms, 2×2×2 k-mesh): 2.2 min on 32 vCPUs (AMD EPYC).", "Our DFT code, r²SCAN single point with band energies (80 atoms, 3×3×3 k-mesh, bands at 4 k-points): 12 s on 16 vCPUs (AMD EPYC).", "Our DFT code, r²SCAN DFPT Γ-point phonons, permittivity and Born charges with their ground state (80 atoms, 3×3×3 k-mesh, further k-points of its own for the field's response): 4.6 min on 16 vCPUs (AMD EPYC).", "pydefect, finite-size charge corrections, 10 runs: 2 to 3 s each on 4 vCPUs, summing to 22 s.", "Our DFT code, r²SCAN single point, 4 runs (80 atoms, 1 k-point): from 23 s to 57 s (spin-polarised, charged cell) on 4 vCPUs (Intel Xeon), summing to 2.5 min.", "Its runs, timed or not, include those on the perfect crystal, and any on an element, but not those behind its hull of competing phases."]}}